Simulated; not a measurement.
{"formula": "K3FeCl5", "space_group": "I422", "property": "relaxed structure and formation energy", "method": {"name": "r²SCAN+U+rVV10 (U = 2.5 eV on Fe)", "program": "dft", "known_error": "On oxides and halides with a U in our tests, it missed measured formation enthalpies by 0.03 eV per atom and volumes by 2% on average. Its competing phases and elements may have used any of our builds. Put on one zero, their energies agreed within 0.13 meV per atom in nine of ten, but about one magnetic run in fifty ended in another state."}, "notes": ["A learned potential took the relaxation's first steps, and DFT finished it. No distortion of lower symmetry was looked for, except any that an order of spins or orbitals brings, so the crystal may be unstable against one.", "The hull is built from a list of measured and predicted phases of these elements, in the same method. Most of those were relaxed by a learned potential and then loosely by DFT, which in a few left the potential's cell as it was.", "The energies of the metals with a U, and of O₂, F₂ and Cl₂, each have a shift that is fitted to measured formation enthalpies.", "A label such as K1 counts that element's sites, in the structure's order.", "The formation energy is relative to bcc K, Fe's fitted energy and Cl₂'s fitted energy.", "In our tests on five chlorides and bromides, the gap in r²SCAN with a U was up to 1.5 eV too narrow.", "r²SCAN+U+rVV10 can choose the wrong magnetic order, or give one to a crystal that really has none.", "With a U, an order of the d orbitals can distort a crystal far more than it really does."], "caution": "Some of these results are doubtful; see the notes after them.", "structure": {"cell": {"a": 8.268, "c": 14.194}, "sites": [["K", "2a", 0, 0, 0], ["K", "2b", 0, 0, 0.5], ["K", "8j", 0.1583, 0.6583, 0.25], ["Fe", "4c", 0, 0.5, 0], ["Cl", "4e", 0, 0, 0.266], ["Cl", "16k", 0.1429, 0.337, 0.1016]], "relaxed_in": "r²SCAN+U+rVV10 (U = 2.5 eV on Fe)", "before_relaxation": {"source": "a calculated one from the Alexandria database", "space_group": "I4/mcm", "cell": {"a": 8.624, "c": 14.197}, "sites": [["K", "4a", 0, 0, 0.25], ["K", "8h", 0.1646, 0.6646, 0], ["Fe", "4b", 0, 0.5, 0.25], ["Cl", "4c", 0, 0, 0], ["Cl", "16l", 0.1467, 0.6467, 0.3501]]}}, "values": {"formation_energy_eV_per_atom": -1.89, "energy_above_hull_meV_per_atom": 31, "band_gap_eV": 2.97, "gap_is_direct": true, "least_direct_gap_eV": 2.97, "density_g_per_cm3": 2.4, "volume_Å3_per_atom": 26.95, "magnetic_order": "antiferromagnetic", "kind_of_order_is_decided_in_this_method": false, "net_moment_μB_per_formula_unit": 0.0, "dimensions_of_bonding": 3, "is_polar": false, "nearest_neighbours_Å": {"Fe–Cl": 2.3, "K–Cl": 3.05}, "neighbours": {"K1": "10 Cl (8 at 3.35 and 2 at 3.78 Å)", "K2": "10 Cl (2 at 3.32 and 8 at 3.55 Å)", "K3": "8 Cl at 3.05 to 3.39 Å", "Fe": "4 Cl at 2.30 Å [FeCl₄ tetrahedron, angles 102 to 118°]", "Cl1": "6 K (4 at 3.12, 1 at 3.32 and 1 at 3.78 Å)", "Cl2": "1 Fe at 2.30 Å and 5 K at 3.05 to 3.55 Å"}, "shortest_distances_of_other_pairs_Å": {"K–K": 3.7}, "lowest_mixture_of_other_formulas": [{"formula": "KFeCl3", "space_group": "Pnma", "share_of_atoms": 0.556, "formation_energy_eV_per_atom": -1.671, "structure_is_from": "the Materials Project"}, {"formula": "KCl", "space_group": "Fm-3m", "share_of_atoms": 0.444, "formation_energy_eV_per_atom": -2.232, "structure_is_from": "the Materials Project"}], "energy_above_that_mixture_meV_per_atom": 31}, "notes_on_the_results": {"notes": ["The lowest orders that were compared lie within 1 meV per magnetic atom of each other, so in this method the crystal would order only below about 10 K, if at all, unless other pairs of spins couple more strongly.", "The crystal's relaxation began in space group I4/mcm with 18 atoms in the primitive cell, and didn't keep that symmetry.", "Another structure of this formula, one from Alexandria in space group I4/mcm, lies 1 meV per atom above the crystal, which counts as a tie, and has nearly the same volume.", "The magnetic order is undecided, since the lowest states are too close to rank with confidence.", "Occupations of the d shells' natural orbitals, out of 1 for each spin, with U = 2.5 eV on Fe: Fe, majority 1.00 × 3, 0.99 × 2 and minority 0.99, 0.12, 0.08, 0.07, 0.05.", "The electrons with a U may settle in several states, and this is the lowest that a search found in this cell. The orbitals with a U have less symmetry than the starting structure, and the atoms were free to follow.", "The band gap is direct, at Γ. The conduction bands are as low at the zone-boundary point k = (0, 0, 1), to within 0.01 eV. Here k is in the reciprocal axes of the conventional cell."]}, "run_times": {"relaxation_and_ground_state": ["The learned potential PET-OMat, first guess at the structure, which DFT may not use (18 atoms): 7 s on 4 vCPUs (AMD EPYC).", "r²SCAN+U+rVV10 single point, 2 runs (18 atoms, 16 k-points): 20 s (light settings) and 2.6 min (spin-polarised) on 4 vCPUs.", "r²SCAN+U+rVV10 search for the lowest filling of the orbitals, 3 runs (18 atoms, 9 k-points, spin-polarised, light settings): 1.8 to 4.2 min each on 4 vCPUs (Intel Xeon), summing to 8.2 min.", "r²SCAN+U+rVV10 single point, 9 runs (18 atoms, spin-polarised): from 13 s (16 k-points, light settings) to 85 s (32 k-points, light settings) on 4 vCPUs, summing to 6.1 min.", "r²SCAN+U+rVV10 single point, 7 runs (spin-polarised): from 19 s (36 atoms, 8 k-points, light settings) to 38 s (18 atoms, 75 k-points) on 16 vCPUs (Intel Xeon), summing to 3.2 min.", "r²SCAN+U+rVV10 relaxation, 2 runs (18 atoms, spin-polarised): 14 s (3×3×3 k-mesh, 2 steps) and 34 s (16 k-points, 7 steps) on 16 vCPUs (Intel Xeon).", "r²SCAN+U+rVV10 single point with band energies, 2 runs (18 atoms, 75 k-points, spin-polarised): 37 s (bands at 15 k-points) and 77 s (bands at 55 k-points) on 16 vCPUs (Intel Xeon).", "Together these used 2.7 vCPU-hours."]}}